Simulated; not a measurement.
{"formula": "SrMg30NiO32", "space_group": "P4/mmm", "property": "magnetic ground state among collinear orders", "method": {"name": "r²SCAN+U (U = 2.4 eV on Ni)", "program": "dft", "known_error": "On oxides and halides with a U in our tests, it told rightly whether a magnet has a net moment or is an antiferromagnet in 158 of 184, missed measured ordered moments by 0.3 μB on average, and gave an order to 10 of 11 that really have none. Its competing phases and elements may have used any of our builds. Put on one zero, their energies agreed within 0.13 meV per atom in nine of ten, but about one magnetic run in fifty ended in another state."}, "notes": ["The moments are spins alone, and a site's is that within a sphere whose radius is about 0.4 of its atom's shortest bond.", "A label such as O2 counts that element's sites, in the structure's order.", "In our tests on oxides of divalent Mn or Ni, the gap in r²SCAN with a U was mostly too narrow, by up to 1.8 eV."], "caution": "Some of these results are doubtful; see the notes after them.", "values": {"magnetic_order": "ferromagnetic", "kind_of_order_is_decided_in_this_method": false, "net_moment_μB_per_formula_unit": 2.0, "magnetisation_T": 0.038, "site_moments_μB": {"Ni": 1.69, "O2": 0.04, "O6": 0.04}}, "structure": {"cell": {"a": 8.492, "c": 8.493}, "sites": [["Sr", "1a", 0, 0, 0], ["Mg", "1b", 0, 0, 0.5], ["Mg", "1d", 0.5, 0.5, 0.5], ["Mg", "2e", 0, 0.5, 0.5], ["Mg", "2f", 0, 0.5, 0], ["Mg", "4j", 0.2557, 0.2557, 0], ["Mg", "4k", 0.2507, 0.2507, 0.5], ["Mg", "8s", 0.2552, 0, 0.255], ["Mg", "8t", 0.2511, 0.5, 0.25], ["Ni", "1c", 0.5, 0.5, 0], ["O", "2g", 0, 0, 0.2705], ["O", "2h", 0.5, 0.5, 0.2521], ["O", "4i", 0, 0.5, 0.2536], ["O", "4l", 0.2706, 0, 0], ["O", "4m", 0.2538, 0, 0.5], ["O", "4n", 0.2525, 0.5, 0], ["O", "4o", 0.2512, 0.5, 0.5], ["O", "8r", 0.2501, 0.2501, 0.2496]], "relaxed_in": "r²SCAN+U (U = 2.4 eV on Ni)", "starting_structure": "a calculated one from the Materials Project"}, "ground_state": {"method": "r²SCAN+U", "program": "dft", "energy_above_hull_meV_per_atom": 43}, "notes_on_the_results": {"notes": ["The magnetic order is undecided, since the lowest states are too close to rank with confidence. One of them has opposed spins and no net moment, and the values are for another. The spins lie 8.5 Å or more apart and hardly couple, so they would be paramagnetic at all but the lowest temperatures.", "This is the lowest state found from seven collinear starts. With the full k-points, and relaxed only where that promised a gain, the best other state, in which the share of Ni–Ni pairs that are opposed is 2/3 at 8.49 Å, lies within 0.1 meV per Ni of it. The gap depends on the order: in r²SCAN+U and on the same k-points, another state, with opposed spins and no net moment, has a gap that is 0.06 eV wider."]}}